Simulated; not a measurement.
{"material": "amorphous SiO₂/largely crystalline HfO₂ with an oxide layer of 50% Ba and 50% Yb", "family": "dipole layers between amorphous silica and largely crystalline hafnia", "design": {"dopant": "Ba", "codopant": "Yb", "share": 50}, "added_cations_1e14_per_cm2": {"Ba": 3.63, "Yb": 3.63}, "method": "Learned potentials made this structure. NEP89 quenched the two films, and PET-MAD relaxed them, and then, with every mass set to 25 u, melted the middle of the stack at 5000 K, held it at 3200 K for 4.5 ps, cooled it to 1400 K in 9 ps and then to 100 K, and relaxed it. r²SCAN in VASP at 420 eV (PAW, Γ point, dipole correction) then relaxed it for up to 12 steps, towards 0.12 eV/Å. Atoms tagged 0 stayed where the potentials put them, and those tagged 2 moved as one body. A threshold shift is the vacuum step of a blank, which is the same stack with a layer of HfO₂, less this stack's. The learned potential is poor for open 4f shells, so it melted Lu in place of Yb, and only the DFT relaxation tells the two apart. There Yb is trivalent, with its 4f electrons held in the core, so their levels are left out of the gap. Our DFT code has no PAW file of Eu, Gd or Yb with 4f in the core, so VASP calculated these cells. The undoped ones are our DFT code's.", "check_against_measurements": "This method missed its check: for six elements, differences between mean shifts were 0.32 V off, where 0.25 was allowed and predicting no change gives 0.44. That supports a large change's direction, and not its size. The other quantities are unchecked. No measured shift was compared for Ba. No measured shift was compared for Yb.", "limits": "There is no silicon channel, gate metal or fixed charge, and the layer was put at the interface by hand. The potentials have no explicit long-range electrostatics. PET-MAD's energies favour large dipoles more than r²SCAN's do, so it probably exaggerates differences between layers. The slab's free faces can set its gap. The melt's height is fixed by an assumed volume for each oxide, which the added thickness mostly repeats.", "note": "This is one small glass. Its step scatters from glass to glass by 0.6 to 1.2 V, depending on the layer, so only the mean of many is a prediction. A state's shares are of its weight inside VASP's PAW spheres, and another division would give other shares.", "zero_of_the_shifts": "The blank only adds HfO₂ to HfO₂, which should shift nothing, yet its vacuum step lies 0.26 ± 0.05 V from that of the stack with no layer, for an unknown cause. So the zero of these shifts is unsure by about that much, and those from the blank were mostly more negative than the measured ones.", "threshold_shift_of_all_cells_V": {"mean": -0.922, "standard_error": 0.08, "cells": 127, "mean_from_the_stack_with_no_layer": -0.654}, "r2SCAN": {"vacuum_step_hafnia_less_silica_eV": 0.225, "slab_gap_eV": 3.336, "highest_filled_state_shares": {"Si": 0.0, "O": 0.81, "Hf": 0.01, "Yb": 0.17, "Ba": 0.0}, "lowest_empty_state_shares": {"Si": 0.39, "O": 0.53, "Hf": 0.0, "Yb": 0.02, "Ba": 0.06}, "threshold_shift_V": -2.247, "largest_force_left_eV_per_angstrom": 0.197, "dopants": {"Ba": {"effective_coordination_number": 5.88, "oxygen_bond_angstrom": 2.719, "share_of_its_oxygens_on_Si": 0.38, "share_of_its_oxygens_on_Hf": 0.67}, "Yb": {"effective_coordination_number": 4.56, "oxygen_bond_angstrom": 2.158, "share_of_its_oxygens_on_Si": 0.58, "share_of_its_oxygens_on_Hf": 0.53}}, "Si_O_Si_bridges": 41, "oxygens_on_one_Si": 14, "O_O_bonds": 0}, "structure_from_the_learned_potentials": {"cell_angstrom": [10.5, 10.5, 30.0], "elements": "Si O Si O Si O Si Si O O O Si O Si O O O Si O O O O Si O Si O O O O Si O O O O O O Si Si Si Si Si O O O O O Si O O O O O O O O O Si O O O Si Si O O O Si O Si O O Si Si O O Hf Hf O O Hf O Hf O O O O Hf Hf O Hf O Hf O O Hf O O O O O Hf O Hf O O O O Hf O O O O Hf O O Hf O O Hf Hf O O Hf O Hf Hf O Hf O O O Hf O O O Hf O O O O O O Hf Hf O Yb O O O Yb Ba Ba Ba Yb O O O O O Yb O O Ba", "tags": "010100001111110111111101100110010010111010000111100000100001010011010010121221122121122112221112211121211111221211112211122212121221221222121222111111111111111111", "positions_angstrom": [[3.743, 9.258, 7.551], [3.611, 1.36, 10.81], [0.996, 9.025, 6.709], [2.84, 3.8, 10.155], [5.669, 6.847, 7.717], [3.729, 0.395, 7.764], [1.188, 6.043, 6.39], [9.689, 3.949, 6.158], [2.627, 7.783, 13.177], [0.153, 6.944, 12.975], [7.577, 9.533, 13.889], [8.745, 1.474, 9.654], [5.326, 7.609, 12.645], [1.61, 4.22, 11.111], [6.398, 7.084, 9.142], [8.506, 6.322, 14.258], [10.232, 1.663, 13.84], [9.802, 5.634, 13.559], [0.385, 4.58, 10.124], [8.698, 0.483, 10.904], [1.966, 2.524, 14.798], [1.292, 2.99, 12.103], [3.985, 4.706, 6.511], [6.148, 1.005, 12.354], [1.248, 2.027, 13.421], [5.349, 4.508, 5.585], [6.988, 3.467, 7.419], [8.708, 3.001, 10.269], [2.056, 0.664, 12.926], [10.188, 5.199, 8.824], [9.614, 4.097, 7.786], [1.416, 7.685, 10.71], [8.946, 6.193, 9.108], [3.477, 3.138, 6.75], [2.078, 5.5, 11.963], [4.702, 2.614, 8.831], [5.839, 2.57, 12.624], [4.09, 8.52, 13.065], [4.093, 2.816, 10.3], [4.295, 1.884, 7.447], [8.196, 4.012, 11.445], [2.595, 9.152, 6.401], [4.532, 5.652, 7.761], [8.241, 4.316, 5.453], [0.747, 9.041, 8.32], [5.244, 3.304, 11.279], [1.575, 7.009, 12.206], [7.912, 7.747, 11.083], [8.728, 3.094, 16.092], [8.18, 1.117, 6.415], [0.695, 7.567, 6.042], [9.844, 1.242, 8.424], [0.072, 10.287, 6.221], [0.232, 5.026, 5.572], [1.648, 10.228, 10.452], [2.716, 5.594, 5.986], [6.854, 4.629, 6.268], [5.634, 1.477, 6.634], [7.288, 1.22, 8.826], [7.431, 3.147, 12.592], [9.772, 1.103, 6.773], [7.39, 2.245, 16.225], [5.046, 8.304, 7.214], [3.22, 8.6, 8.944], [7.253, 5.176, 10.809], [7.67, 6.55, 10.045], [6.85, 6.189, 6.777], [1.715, 8.841, 9.617], [0.929, 5.877, 8.001], [10.278, 2.436, 5.974], [2.74, 0.231, 11.534], [7.044, 1.832, 7.329], [7.207, 0.875, 17.161], [3.073, 3.062, 22.534], [6.037, 10.262, 15.321], [1.824, 6.554, 24.121], [5.928, 4.808, 24.544], [3.687, 8.24, 16.904], [3.301, 9.926, 20.388], [0.678, 4.804, 24.547], [1.825, 3.056, 24.121], [6.633, 1.988, 19.722], [8.322, 3.055, 22.535], [1.638, 10.48, 19.403], [0.678, 4.673, 17.203], [9.736, 8.304, 23.016], [7.074, 3.056, 24.121], [4.393, 6.563, 18.68], [3.228, 3.1, 20.259], [0.68, 8.304, 24.541], [4.487, 8.308, 23.016], [5.602, 10.058, 22.731], [4.196, 4.736, 20.929], [0.203, 3.237, 15.936], [3.38, 5.082, 15.972], [0.68, 1.306, 24.544], [8.322, 6.559, 22.534], [1.315, 2.908, 19.837], [9.626, 4.801, 20.917], [5.285, 8.245, 18.036], [3.121, 4.809, 24.493], [8.247, 6.511, 20.335], [0.35, 6.552, 22.731], [4.444, 9.452, 14.324], [4.526, 8.322, 20.899], [2.098, 8.154, 20.259], [5.43, 1.558, 18.162], [9.526, 8.202, 20.876], [0.352, 3.056, 22.73], [3.071, 10.055, 22.533], [9.673, 10.011, 18.664], [9.737, 4.804, 23.018], [2.052, 5.519, 19.405], [0.902, 7.981, 17.424], [0.063, 1.318, 19.047], [3.888, 2.787, 18.406], [8.372, 1.31, 24.492], [1.823, 10.054, 24.118], [0.365, 8.513, 19.272], [3.997, 1.315, 20.853], [6.089, 3.081, 16.762], [9.737, 1.307, 23.017], [5.929, 1.306, 24.546], [7.073, 6.557, 24.12], [8.088, 3.163, 20.417], [3.122, 8.306, 24.491], [3.448, 6.564, 20.417], [3.121, 1.308, 24.486], [7.133, 4.885, 20.256], [8.368, 4.807, 24.489], [4.487, 4.807, 23.017], [9.738, 6.493, 18.929], [8.372, 8.307, 24.493], [8.321, 10.058, 22.535], [0.247, 4.645, 19.162], [5.601, 3.057, 22.732], [3.072, 6.557, 22.534], [5.93, 8.309, 24.544], [9.434, 1.432, 20.841], [0.348, 10.055, 22.731], [6.477, 8.691, 16.46], [4.489, 1.306, 23.015], [7.075, 10.056, 24.122], [5.601, 6.558, 22.73], [2.598, 6.38, 17.275], [3.81, 9.533, 11.772], [9.366, 3.111, 18.835], [7.103, 7.638, 19.079], [7.352, 7.638, 13.096], [6.162, 9.796, 10.465], [8.857, 7.48, 16.667], [7.528, 10.044, 20.194], [4.059, 3.233, 15.703], [7.136, 1.486, 14.791], [0.153, 4.708, 14.504], [4.831, 10.088, 18.893], [9.363, 4.791, 12.225], [0.616, 1.651, 17.137], [8.323, 0.926, 13.062], [4.96, 3.003, 13.852], [4.614, 0.852, 16.313], [2.217, 10.113, 16.124]]}, "structure_after_r2SCAN": {"cell_angstrom": [10.5, 10.5, 30.0], "elements": "Si O Si O Si O Si Si O O O Si O Si O O O Si O O O O Si O Si O O O O Si O O O O O O Si Si Si Si Si O O O O O Si O O O O O O O O O Si O O O Si Si O O O Si O Si O O Si Si O O Hf Hf O O Hf O Hf O O O O Hf Hf O Hf O Hf O O Hf O O O O O Hf O Hf O O O O Hf O O O O Hf O O Hf O O Hf Hf O O Hf O Hf Hf O Hf O O O Hf O O O Hf O O O O O O Hf Hf O Yb O O O Yb Ba Ba Ba Yb O O O O O Yb O O Ba", "tags": "010100001111110111111101100110010010111010000111100000100001010011010010121221122121122112221112211121211111221211112211122212121221221222121222111111111111111111", "positions_angstrom": [[3.743, 9.258, 7.551], [3.57, 1.402, 10.794], [0.996, 9.025, 6.709], [2.821, 3.829, 10.106], [5.669, 6.847, 7.717], [3.729, 0.395, 7.764], [1.188, 6.043, 6.39], [9.689, 3.949, 6.158], [2.573, 7.81, 13.14], [0.124, 6.89, 12.986], [7.482, 9.477, 13.798], [8.74, 1.442, 9.659], [5.254, 7.59, 12.508], [1.606, 4.225, 11.097], [6.398, 7.084, 9.142], [8.44, 6.271, 14.222], [10.167, 1.624, 13.728], [9.752, 5.584, 13.555], [0.366, 4.572, 10.121], [8.692, 0.416, 10.876], [1.885, 2.477, 14.784], [1.305, 3.004, 12.097], [3.985, 4.706, 6.511], [6.135, 1.004, 12.226], [1.196, 2.003, 13.386], [5.349, 4.508, 5.585], [6.988, 3.467, 7.419], [8.708, 2.961, 10.277], [2.024, 0.657, 12.897], [10.188, 5.199, 8.824], [9.614, 4.097, 7.786], [1.352, 7.698, 10.702], [8.946, 6.193, 9.108], [3.477, 3.138, 6.75], [2.074, 5.515, 11.93], [4.702, 2.614, 8.831], [5.797, 2.544, 12.594], [4.049, 8.513, 12.998], [4.071, 2.846, 10.288], [4.295, 1.884, 7.447], [8.169, 3.972, 11.442], [2.595, 9.152, 6.401], [4.532, 5.652, 7.761], [8.241, 4.316, 5.453], [0.747, 9.041, 8.32], [5.197, 3.349, 11.286], [1.529, 7.005, 12.194], [7.884, 7.699, 11.108], [8.706, 2.913, 16.089], [8.18, 1.117, 6.415], [0.695, 7.567, 6.042], [9.844, 1.242, 8.424], [0.072, 10.287, 6.221], [0.232, 5.026, 5.572], [1.639, 10.253, 10.413], [2.716, 5.594, 5.986], [6.854, 4.629, 6.268], [5.634, 1.477, 6.634], [7.288, 1.22, 8.826], [7.388, 3.128, 12.591], [9.772, 1.103, 6.773], [7.35, 2.092, 16.199], [5.046, 8.304, 7.214], [3.22, 8.6, 8.944], [7.236, 5.128, 10.767], [7.662, 6.522, 10.05], [6.85, 6.189, 6.777], [1.708, 8.847, 9.622], [0.929, 5.877, 8.001], [10.278, 2.436, 5.974], [2.72, 0.258, 11.508], [7.044, 1.832, 7.329], [7.154, 0.686, 17.087], [3.066, 2.881, 22.482], [6.024, 10.132, 15.328], [1.818, 6.373, 24.069], [5.921, 4.628, 24.492], [3.682, 8.086, 16.872], [3.302, 9.744, 20.354], [0.671, 4.624, 24.495], [1.818, 2.875, 24.068], [6.665, 1.809, 19.658], [8.316, 2.875, 22.483], [1.648, 10.312, 19.358], [0.644, 4.564, 17.19], [9.729, 8.123, 22.964], [7.068, 2.876, 24.069], [4.377, 6.413, 18.645], [3.229, 2.93, 20.245], [0.673, 8.124, 24.489], [4.48, 8.127, 22.964], [5.595, 9.877, 22.679], [4.196, 4.564, 20.888], [0.169, 3.128, 15.946], [3.419, 4.931, 15.995], [0.673, 1.126, 24.492], [8.315, 6.378, 22.482], [1.326, 2.734, 19.807], [9.637, 4.621, 20.883], [5.28, 8.062, 17.996], [3.114, 4.629, 24.441], [8.26, 6.33, 20.305], [0.344, 6.372, 22.679], [4.436, 9.382, 14.284], [4.512, 8.146, 20.863], [2.106, 7.983, 20.189], [5.405, 1.376, 18.165], [9.528, 8.035, 20.831], [0.346, 2.876, 22.678], [3.064, 9.875, 22.481], [9.69, 9.861, 18.626], [9.73, 4.624, 22.966], [2.059, 5.333, 19.384], [0.874, 7.818, 17.394], [0.086, 1.158, 19.016], [3.874, 2.598, 18.389], [8.365, 1.129, 24.44], [1.816, 9.874, 24.066], [0.364, 8.352, 19.239], [4.001, 1.137, 20.802], [6.061, 2.916, 16.767], [9.73, 1.126, 22.965], [5.922, 1.126, 24.494], [7.066, 6.376, 24.068], [8.11, 2.983, 20.372], [3.115, 8.126, 24.439], [3.447, 6.386, 20.381], [3.114, 1.127, 24.434], [7.179, 4.703, 20.156], [8.362, 4.627, 24.437], [4.48, 4.627, 22.965], [9.757, 6.317, 18.93], [8.365, 8.126, 24.441], [8.314, 9.877, 22.483], [0.264, 4.467, 19.157], [5.594, 2.876, 22.68], [3.065, 6.376, 22.482], [5.923, 8.128, 24.491], [9.45, 1.261, 20.788], [0.342, 9.875, 22.679], [6.454, 8.511, 16.394], [4.482, 1.126, 22.963], [7.068, 9.876, 24.07], [5.594, 6.378, 22.677], [2.581, 6.234, 17.263], [3.784, 9.554, 11.728], [9.39, 2.945, 18.801], [7.115, 7.458, 19.036], [7.248, 7.568, 13.098], [6.143, 9.743, 10.441], [8.814, 7.194, 16.716], [7.55, 9.868, 20.144], [4.034, 3.065, 15.72], [7.07, 1.378, 14.746], [0.055, 4.633, 14.517], [4.836, 9.903, 18.851], [9.339, 4.764, 12.2], [0.619, 1.541, 17.104], [8.259, 0.852, 13.028], [4.905, 2.894, 13.84], [4.58, 0.704, 16.295], [2.201, 9.969, 16.137]]}, "run_times": ["melt and quench of 2 cells with the learned potential PET-MAD, 64 runs (162 atoms): 2,030 to 5,521 s each on 4 vCPUs (AMD EPYC, Intel Xeon).", "r²SCAN relaxation in VASP, 128 runs (162 atoms): 865 to 6,816 s each on 16 vCPUs (AMD EPYC, Intel Xeon).", "HSE06 single point in VASP, 4 runs (162 atoms): 1,138 to 2,024 s each on 16 vCPUs (AMD EPYC, Intel Xeon)."]}